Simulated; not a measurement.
{"formula": "FeCr2Te4", "space_group": "C2/m", "property": "vacancy", "of": {"defect": "Te vacancy", "site": ["Te", "4i", 0.1256, 0, 0.4597], "charge": 0}, "method": {"name": "r²SCAN supercell, relaxed in a fixed cell", "program": "dft", "known_error": "In 25 pure metals the vacancy's energy was 0.3 eV from the measured one on average and up to 1.1 eV off; no alloy or metallic compound was checked, and of magnetic compounds only two oxides, whose O vacancies were 0.3 and 0.9 eV too high."}, "notes": ["It is in a ferromagnetic supercell of 56 atoms that repeats every 10.8 Å.", "In the compound the chemical potential of Te is at most its element's, and wherever it is lower, the vacancy costs less by as much.", "An element's sites are numbered in the order in which the structure lists them.", "The values leave out spin–orbit coupling.", "The remaining notes are on the crystal's structure and ground state.", "r²SCAN can give a metal moments that are too large, or that the real one lacks, and can choose the wrong order."], "values": {"formation_energy_with_its_atom_put_in_its_element_eV": 2.0, "the_same_with_no_atom_moved_eV": 2.15, "element_as": "trigonal Te (space group P3_121)", "change_of_net_moment_muB": 1.0}, "structure": {"cell": {"a": 13.922, "b": 4.091, "c": 6.976, "beta": 120.53}, "sites": [["Fe", "2a", 0, 0, 0], ["Cr", "4i", 0.2518, 0, 0.2612], ["Te", "4i", 0.1256, 0, 0.4597], ["Te", "4i", 0.3718, 0, 0.0379]], "relaxed_in": "r²SCAN", "starting_structure": "a calculated one from the Materials Cloud three-dimensional crystals database, as copied in the data set Massive Atomic Diversity"}, "ground_state": {"method": "r²SCAN", "program": "dft", "energy_above_hull_meV_per_atom": 52, "magnetic_order": "ferromagnetic"}, "notes_on_the_results": {"notes": ["Of the sites that DFT relaxed, the cheapest is Te1.", "Relaxing moves the nearest atoms: 3 Cr by 0.09 Å outwards on average; 1 Fe by 0.21 Å outwards.", "A learned potential (PET-OMat) gave DFT its first guesses, and found no other low minimum by pushing the atoms around this vacancy. Also relaxed: Te2, 0.26 eV higher (its largest move is Cr's 0.19 Å). That comparison is only on the relaxation's coarser k-points."]}, "run_times": {"this_property": ["The learned potential PET-OMat, relaxations of a supercell with a vacancy (55 atoms, 2 defect positions): 42 s on 16 vCPUs (AMD EPYC).", "r²SCAN relaxation in a fixed cell, 3 runs (18 k-points, spin-polarised, 4 steps): from 3.3 min to 5.9 min (both of those: 55 atoms) on 16 vCPUs (Intel Xeon), summing to 14 min.", "r²SCAN single point, 4 runs (spin-polarised): from 42 s (7 atoms, 1,024 k-points) to 18 min (55 atoms, 128 k-points) on 16 vCPUs (Intel Xeon), summing to 26 min.", "r²SCAN single point (7 atoms, 144 k-points, spin-polarised): 38 s on 4 vCPUs (Intel Xeon).", "Together these used 11 vCPU-hours.", "Its runs, timed or not, include those on the perfect crystal, but not any shared ones behind its element's energy."]}}